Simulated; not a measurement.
{"formula": "CrH2C4PO4", "space_group": "Cmce", "property": "lattice thermal conductivity", "of": {"temperature_K": 300}, "method": {"name": "the phonons' Boltzmann equation with three-phonon, four-phonon and isotope scattering, and wave-like tunnelling between branches, on forces from r²SCAN+rVV10", "program": "The DFT code, phono3py 4.13 and FourPhonon 1.3, with our own scripts for the force constants", "known_error": "In our tests near 300 K, some in PBEsol, crystals that were too anharmonic for this method or had imaginary modes came out at 0.3 to 4 times the measured value."}, "notes": ["An element's sites are numbered in the order in which the structure lists them.", "Wavevectors q are in the reciprocal axes of the conventional cell.", "The remaining notes are on the crystal's structure and ground state.", "In a crystal of molecules, the gap in r²SCAN+rVV10 was typically 35 to 45% narrower than by G₀W₀ in our tests."], "caution": "Some of these results are doubtful; see the notes after them.", "structure": {"cell": {"a": 12.115, "b": 11.292, "c": 9.523}, "sites": [["Cr", "8d", 0.1208, 0, 0], ["H", "8f", 0, 0.1713, 0.2271], ["H", "8f", 0, 0.2567, 0.0239], ["C", "16g", 0.1222, 0.0734, 0.8232], ["C", "16g", 0.2323, 0.1, 0.0628], ["P", "8f", 0, 0.1427, 0.0832], ["O", "16g", 0.1267, 0.1162, 0.7139], ["O", "16g", 0.1967, 0.1585, 0.3972]], "relaxed_in": "r²SCAN+rVV10", "starting_structure": "a measured one from the Crystallography Open Database"}, "values": {"conductivity_W_per_m_K": null}, "ground_state": {"method": "r²SCAN+rVV10", "program": "dft", "energy_above_hull_meV_per_atom": 687, "magnetic_order": "none"}, "notes_on_the_results": {"notes": ["The conductivity isn't settled, since the calculation gives its phonons a mean width of 28.7% of their frequencies, counting none as over 100%, which is too wide for the method, whose limit is 8%. That width may be the method's error, since the crystal has stiff bonds, with phonons up to 2474 cm⁻¹, and where such bonds swing, as in a molecular ion, this method can overstate four-phonon scattering. Without four-phonon scattering, whose calculated rates are unsure once they are so high, the mean width would be 3.1%. The fitted force constants give no imaginary phonon.", "Much of the heat would pass by tunnelling between modes, which this method overestimates in a crystal of weakly bound layers, chains or molecules. The solution itself came to 0.94 W/(m K), as a mean over directions. That and the figures below may be far off, and count as no values. In our tests, crystals that were too anharmonic mostly came out at 0.4 to 0.9 times their measured conductivities, but CuI at 4 times. The force constants were fitted to the forces in 36 randomly displaced supercells, with Born charges found by perturbation theory with r²SCAN.", "By direction, the solution came to 0.65 W/(m K) along a, 0.90 along b and 1.27 along c. The lowest isn't settled, since much of it is tunnelling between modes, which this method overestimates across weakly bound layers or chains. The middle principal value, 0.90, may be too high, since 84% of it is tunnelling between modes, which this method overestimates across weakly bound chains or molecules.", "The heat capacity is 1.88 MJ/(m³ K). In displacements as large as classical thermal motion's, the cubic forces are 15% of the harmonic ones. The strongest bonds set that figure, which says little of a loosely held atom. Over all the modes, most of which carry little heat, the phonons' widths are on average 28.7% of their frequencies, and would be 3.1% without four-phonon scattering. Four-phonon collisions make 47% of the scattering of those that carry the heat.", "Half of the heat is carried by phonons below 32 cm⁻¹, and nine tenths below 57, in a spectrum that reaches 2474 and whose widest gap runs from 1126 to 1952. Half is carried by free paths of over 4.9 nm, in modes that hold 0.35% of the heat capacity. Half is carried by phonons that are faster than 1.8 km/s, and half by those that live longer than 2.3 ps. These medians follow whichever modes still carry the heat, so more scattering can raise them.", "By frequency, in steps of 20 cm⁻¹ from zero, the shares of the heat are 23, 54, 14, 2, 1, 1 and 1%, with 4% above 140. By branch, counted from the lowest at each wavevector, the first 6 carry 23, 28, 31, 3, 5 and 1%, and the other 138 together 10%.", "These are the 8 modes with the largest shares of the heat on this mesh of 90 wavevectors, each with its number of equivalent wavevectors, its frequency, speed and lifetime, and their joint share: branch 1 at q = (0, 0, 1/5), ×2, 13 cm⁻¹, 1.9 km/s, 20 ps, 8.1%; branch 3 at q = (0, 1/3, 0), ×2, 32 cm⁻¹, 3.1 km/s, 4.3 ps, 8.0%; branch 3 at q = (1/3, 0, 0), ×2, 33 cm⁻¹, 3.3 km/s, 3.5 ps, 6.8%; branch 3 at q = (0, 0, 1/5), ×2, 22 cm⁻¹, 3.1 km/s, 4.7 ps, 5.2%; branch 3 at q = (0, 1/3, 1/5), ×4, 38 cm⁻¹, 2.7 km/s, 2.0 ps, 4.5%; branch 2 at q = (0, 0, 1/5), ×2, 14 cm⁻¹, 1.9 km/s, 8.3 ps, 3.7%; branch 2 at q = (1/3, 1/3, 1/5), ×8, 29 cm⁻¹, 1.8 km/s, 2.3 ps, 3.7%; branch 2 at q = (1/3, 1/3, 0), ×4, 26 cm⁻¹, 2.0 km/s, 2.9 ps, 3.5%. The modes nearest Γ also stand for the longer waves that the mesh misses, so their shares, and those of the lowest frequencies, depend on the mesh. The four-phonon rates are sampled at random, so the lifetime and share of a mode that is scattered mostly that way can be far off.", "It would be 28% higher without four-phonon scattering, the same with one isotope of each element, and the same by relaxation times. Tunnelling between modes gives 83% of it, or 0.78 W/(m K), which is left out of the shares of the heat above. Our own correction for the longest sound waves, which phono3py's mesh samples poorly, gives 4% of the conductivity. In grains of 100 nm, whose walls scatter every phonon, it is 0.92 W/(m K), or 98% as much. That includes 0.78 W/(m K) of tunnelling, which was calculated again with the walls' scattering added to the modes' widths. Of the heat in those grains, tunnelling aside, half is carried below 32 cm⁻¹ and nine tenths below 63, and the lowest three branches carry 80%. Tunnelling isn't calculated again for the mean values without four-phonon scattering and with one isotope of each element, but is held at 0.78 W/(m K).", "By the fitted force constants, the lowest optical mode at Γ is 47 cm⁻¹, with 37% of its kinetic energy on O (23% on O2 and 14% on O1), 25% on Cr, 21% on C (14% on C2) and 16% on P; and the lowest mode of the waves that double the cell, at the zone-boundary point q = (1, 0, 0), is 31 cm⁻¹, with 58% of its kinetic energy on O (32% on O1 and 27% on O2), 25% on C (13% on C2 and 11% on C1) and 10% on Cr. Under 40 cm⁻¹ the fit can be off by tens of cm⁻¹, and can hide a weak instability. A mode can be low because its atoms are heavy, so these shares needn't show which atom is held most loosely.", "At 300 K its phonons are strongly damped. Heat then also shifts their frequencies, which is left out, and can change the value by a third or more. The widths and the four-phonon share may be too high, and the conductivity too low, since the crystal has stiff bonds, with phonons up to 2474 cm⁻¹, and where such bonds swing, as in a molecular ion, this method can overstate four-phonon scattering. Hydrogen's zero-point motion is large, and its effect on the force constants is left out. In our test, r²SCAN gave LiH 1.5 times its measured conductivity, and NaH 3 times a pressed pellet's.", "A separate calculation of its harmonic spectrum, by frozen waves, found no imaginary mode at its own wavevectors.", "The remaining notes are on the crystal's structure and ground state.", "Its volume ends 6% smaller than in the measured structure from which it began. The calculation leaves out thermal and zero-point expansion."]}, "run_times": {"this_property": ["Drawing of randomly displaced supercells: 4 s on 4 vCPUs (AMD EPYC).", "r²SCAN+rVV10 single point, 40 runs: from 8 s (144 atoms, 1 k-point) to 97 s (240 atoms, 4 k-points) on 16 vCPUs, summing to 19 min.", "r²SCAN DFPT permittivity and Born charges with their ground state (48 atoms, 32 k-points, further k-points of its own for the field's response): 55 s on 16 vCPUs (Intel Xeon).", "phono3py and FourPhonon, phonon Boltzmann transport with three-phonon scattering and randomly sampled four-phonon processes, after a fit of force constants to given forces (48 atoms, 90 three-phonon q-points): 12 min on 16 vCPUs (AMD EPYC).", "Together these used 8.4 vCPU-hours."]}}